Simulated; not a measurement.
{"reaction": "[IrCl₃(H₂O)₃] + Cl⁻ ⇌ [IrCl₄(H₂O)₂]⁻ + H₂O", "what": "Binding of Cl⁻, to give Ir(III) with 4 × chloride, at a net charge of −1", "ligand": {"name": "chloride", "as_a_neutral_molecule": "HCl", "SMILES_without_its_movable_protons,_and_with_its_donors_numbered": "[Cl-:1]"}, "about": "An equilibrium in water at 25 °C and infinite dilution, of the sort that decides what wet etches, cleans and polishes dissolve and keep in solution. A complex here has one central atom, and is given in its lowest form found, with whatever number of bound waters that has. Ions and ligands are crossed to fill series, so many of these species would really precipitate, polymerise or react further, or form too slowly to be seen, and none of that is considered.", "series": ["Binding of Cl⁻, to give M(III) with 4 × chloride, at a net charge of −1", "Binding of L, with a charge of −1, to give Ir(III) with 4 × L, at a net charge of −1", "Binding of Cl⁻, to give Ir(III) with n × chloride, at a net charge of +3 − n"], "method": {"solvent": "There are two models of the water, both inside a continuum. The fuller one gives each solute 12 explicit outer waters, beyond any that are bound to its centre. The other has no outer waters. The continuum has no hydrogen bonds, and hydrates small or highly charged ions too weakly, so without outer waters a reaction that neutralises charge is often too favourable by many powers of ten.", "structures": "The learned potential OrbMol-v2, with a cheap continuum and corrections from DFT, searched the number of bound waters, the donors, the protons' places, the shape and the conformation. The lowest forms were then relaxed in B3LYP-D4 by PySCF, in C-PCM water with SMD's radii, with def2-SVP on H to F, def2-TZVP on heavier atoms (less the main groups' f functions), and diffuse functions on N, chalcogens and halogens. They were ranked by their free energy in ωB97M-V, the main method, less 8 kJ/mol for each bound water, which is our estimate of its gain from outer waters. The lowest was given outer waters, as were any close second and any likely form with one or two more bound waters, which may last only among outer ones. The lowest of those was then taken, by that method and the potential's vibrations, or by DFT's own where those were in doubt. It's used in every method. The model with no outer waters uses the form from which that cluster was begun, which needn't be its own lowest. Except under its clusters, a species is described below as it is with no outer waters.", "outer_waters": "The learned potential searched about 250 arrangements of the outer waters on that form, and B3LYP-D4 relaxed the whole of the likeliest cluster in which the solute keeps its protons and ligands. Its vibrations are from one-sided differences of DFT's forces, less the potential's estimate of their anharmonic error. A solute X has the chemical potential of X(H₂O)₁₂, less that of (H₂O)₁₂ at a twelfth of the liquid's concentration. One minimum so stands for the liquid's many arrangements. Bound waters may come off as it relaxes, which leaves more than 12 outer ones, and those further ones are subtracted at water's own chemical potential. The solute's conformation isn't searched again among the waters, so it may keep an inner hydrogen bond that they would really open. A free ligand, or an ion with only water's ligands, usually has the mean of two or three independent searches. Any CCSD(T) value with outer waters is ωB97M-V's, plus what CCSD(T) changes in the reaction without them, in which each proton is for this counted as H₃O⁺ less H₂O. There is none if a species has another form among the waters.", "free_energies": "All methods share the terms for nuclear motion: a rigid rotor with B3LYP-D4's unscaled harmonic vibrations, from differences of its forces, with Grimme's free-rotor entropy for modes under about 100 cm⁻¹. Small imaginary wavenumbers, which waters' nearly free turns often give, count as real. The terms include the spin's multiplicity and the symmetry number, which for a complex and its clusters is that of its donors on the nearest ideal polyhedron, halved if it's chiral and its ligand isn't. A linear complex has the whole molecule's, if that is larger. Other forms, conformers and orbital degeneracy aren't counted. Solutes are at 1 mol/L, and water is the pure liquid.", "stand_ins": "So it searched again, with a closed-shell element standing in for the centre, for the forms and outer waters of [IrCl₄(H₂O)₂]⁻. DFT relaxed both results with the real element, and the second was taken if it was clearly lower or a new form.", "energies": "Final energies are single points by PySCF, in the def2-TZVPD basis with density fitting, in SMD's continuum of water at 25 °C, with SMD18's radii for Br and I and at least 2 Å for each metal. Elements past Kr have def2's scalar-relativistic core potentials, and there is no other relativity, no spin–orbit coupling and no counterpoise correction. The second continuum is C-PCM, with 1.2 times the van der Waals radii (1.32 Å for H, and at least 2.4 Å for metals) and no surface tensions. The values in a vacuum are on the same structures. There most ions with two or more negative charges don't bind their last electrons, which only the basis holds in. CCSD(T) is a composite estimate of its basis limit in a vacuum, with ωB97M-V's solvation energy added: Hartree–Fock in quadruple zeta, MP2's correlation extrapolated from triple and quadruple zeta (both by PySCF), and Psi4's DLPNO-CCSD(T) less its local MP2 in triple zeta, with its normal cut-offs, but for a tight one on pairs and looser ones on triples. The bases are jun-cc-pV(n+d)Z for H, B to F and Al to Cl, cc-pwCVnZ for the d block, and aug-cc-pwCVnZ less its highest diffuse shell for the heavier p block, with core potentials from Cu on. The d block's outer cores and the heavier p block's d shells are correlated, and other cores are frozen. On 14 small reactions of ours, the local approximation was 0.014 eV (0.6% of their mean size) from canonical CCSD(T) on average, and at most 0.04 eV (3%), and bound every complex a little too weakly.", "water": "With outer waters, a water molecule's chemical potential is the step from (H₂O)₁₂ to (H₂O)₁₃, by the means of about 16 searches of each. Without them, it's that of one molecule in the continuum, at 55.34 mol/L.", "properties": "Charges, spins and Wiberg's bond orders are of ωB97M-V's orbitals in SMD, in intrinsic atomic orbitals that are built on the free atoms' Hartree–Fock orbitals. The frontier levels are that calculation's too, where the lowest empty one is often a diffuse state, and the dipole is about the centre of mass.", "tests": "Of 464 species that were searched again with twice the starts, 13 came out over 14 kJ/mol lower with outer waters, which is 2.5 powers of ten in a constant, and 13 as much higher. The largest fall was 25 kJ/mol. Of 925 searches of outer waters on ions that had several, 1 ended over 25 kJ/mol above their middle one, or the lower of two. Such a stray is left out, but wouldn't be noticed in a complex with a ligand, which nearly always has only one. In 189 reactions with no outer waters, ωB97M-V/def2-QZVPPD was 2.9 kJ/mol from the main method on average (4.2% of their free energies' mean size). In 189 reactions with no outer waters, ωB97M-V by Psi4 was 0.9 kJ/mol from the main method on average (1.3% of their free energies' mean size).", "runs": "The runs below include those on rival forms, whose warnings needn't apply to the forms that are used."}, "results": [{"model": "with 12 outer waters", "equation": "[IrCl₃(H₂O)₃] + Cl⁻ ⇌ [IrCl₄(H₂O)₂]⁻ + H₂O", "known_error": "Against 553 binding constants that were measured, or follow from measured constants, ωB97M-V's values with 12 outer waters were 2.5 powers of ten off on average (50% of their mean size), with a mean error of +1.8. The other methods' average misses were: PBE0-D3(BJ) 3.3, r²SCAN-D4 2.9, CCSD(T) 2.5 (on 131). Between like-charged cases that differ only in the ion or the ligand, the 2741 changes were off by 67% of their measured mean size, and 92% of the 1754 of a power of ten or more had the right sign. Within one oxidation state, the 2708 changes were off by 67% of their measured mean size, and 92% of the 1736 of a power of ten or more had the right sign. The check of ωB97M-V, whose marks were 2 powers of ten, 50% and 85%, was missed. For the 270 with a ligand that we class, like this one, as binding by one donor, the mean error was +0.3, with a standard deviation of 1.9. For the 16 with this case's charges, the mean error was −0.1, with a standard deviation of 2.0. For the 39 with this ligand, the mean error was −1.0, with a standard deviation of 2.0. Too few have this ion to give an error for those.", "scatter": "Independent searches of one solute's outer waters scatter by about 6 kJ/mol, which here is a standard deviation of about 1.5 in the value.", "log₁₀ K of binding": {"ωB97M-V": -0.3, "PBE0-D3(BJ)": 0.1, "r²SCAN-D4": -0.5, "CCSD(T)": 1.2}, "agreement": "The 4 methods differ in sign, and span 1.7. They share the structures and the model of the water, whose errors aren't in that spread."}, {"model": "with no outer waters", "equation": "[IrCl₃(H₂O)₃] + Cl⁻ ⇌ [IrCl₄(H₂O)₂]⁻ + H₂O", "known_error": "Against 553 binding constants that were measured, or follow from measured constants, ωB97M-V's values with no outer waters were 9.3 powers of ten off on average (185% of their mean size), with a mean error of +9.3. The other methods' average misses were: PBE0-D3(BJ) 10.0, r²SCAN-D4 10.1, LC-ωPBE-D3(BJ) 10.4, CCSD(T) 9.1 (on 188). Between like-charged cases that differ only in the ion or the ligand, the 2741 changes were off by 121% of their measured mean size, and 93% of the 1754 of a power of ten or more had the right sign. Within one oxidation state, the 2708 changes were off by 120% of their measured mean size, and 93% of the 1736 of a power of ten or more had the right sign. The check of ωB97M-V, whose marks were 2 powers of ten, 50% and 85%, was missed. For the 270 with a ligand that we class, like this one, as binding by one donor, the mean error was +6.9, with a standard deviation of 5.1. For the 16 with this case's charges, the mean error was +8.7, with a standard deviation of 4.2. For the 39 with this ligand, the mean error was +8.3, with a standard deviation of 4.2. Too few have this ion to give an error for those.", "log₁₀ K of binding": {"ωB97M-V": 8.1, "PBE0-D3(BJ)": 8.8, "r²SCAN-D4": 8.9, "LC-ωPBE-D3(BJ)": 8.2, "CCSD(T)": 9.6}, "agreement": "The 5 methods agree in sign, and span 1.5, or 19% of ωB97M-V's value. They share the structures and the model of the water, whose errors aren't in that spread.", "in_another_continuum": {"ωB97M-V in C-PCM": 7.3}}], "free_energy's_parts_kJ_per_mol": {"ωB97M-V energy in a vacuum": -145.9, "ωB97M-V SMD solvation": 106.6, "B3LYP-D4 nuclear motion, with spin and symmetry": -6.9, "total with no outer waters": -46.2, "ωB97M-V change to the model with outer waters": 47.8, "total with 12 outer waters": 1.6}, "species": [{"species": "[IrCl₃(H₂O)₃]", "spin": "singlet", "spins_tried": ["singlet"], "coordination_number": 6, "shape": "octahedral", "opposite_each_other": ["Cl and Cl", "Cl and H₂O", "H₂O and H₂O"], "bonds_to_the_centre": [{"donor": "Cl", "B3LYP-D4_lengths_Å": [2.344, 2.383, 2.383], "ωB97M-V_bond_orders": [0.58, 0.47, 0.47]}, {"donor": "H₂O", "B3LYP-D4_lengths_Å": [2.077, 2.077, 2.128], "ωB97M-V_bond_orders": [0.38, 0.38, 0.29]}], "ωB97M-V_charges_e": {"Ir": 1.09, "Cl, on average": -0.58, "H₂O, on average": 0.22}, "most_positive_proton": {"on": "O", "ωB97M-V_charge_e": 0.446, "B3LYP-D4_bond_length_Å": 0.975}, "ωB97M-V_levels_eV": {"highest filled": -8.933, "lowest empty": 0.386}, "ωB97M-V_dipole_D": 6.9, "ωB97M-V_SMD_solvation_energy_kJ_per_mol": -135.7, "CCSD_T1_diagnostic": 0.0157, "B3LYP-D4_zero_point_energy_kJ_per_mol": 212.2, "symmetry_number": 2, "searched": {"relaxations by the learned potential": 352, "constitutions ranked by DFT": 9, "forms that DFT began to relax": 11}, "its_clusters_with_outer_waters": [{"hydrogen_bonds_given_to_the_outer_waters": 6, "hydrogen_bonds_taken_from_them": 7, "ωB97M-V_charge_on_them_e": 0.26, "B3LYP-D4_bonds_to_the_centre_Å": {"Cl": [2.371, 2.391, 2.401], "H₂O": [2.07, 2.09, 2.109]}, "ωB97M-V_chemical_potential_less_that_with_no_outer_waters_kJ_per_mol": -33.1}]}, {"species": "Cl⁻", "spin": "singlet", "ωB97M-V_most_negative_donor's_charge_e": -1.0, "ωB97M-V_levels_eV": {"highest filled": -8.9, "lowest empty": 2.17}, "ωB97M-V_dipole_D": 0.0, "ωB97M-V_SMD_solvation_energy_kJ_per_mol": -269.7, "CCSD_T1_diagnostic": 0.0066, "B3LYP-D4_zero_point_energy_kJ_per_mol": 0.0, "symmetry_number": 1, "its_clusters_with_outer_waters": [{"hydrogen_bonds_given_to_the_outer_waters": 0, "hydrogen_bonds_taken_from_them": 4, "ωB97M-V_charge_on_them_e": -0.25, "ωB97M-V_chemical_potential_less_that_with_no_outer_waters_kJ_per_mol": -32.2}, {"hydrogen_bonds_given_to_the_outer_waters": 0, "hydrogen_bonds_taken_from_them": 4, "ωB97M-V_charge_on_them_e": -0.27, "ωB97M-V_chemical_potential_less_that_with_no_outer_waters_kJ_per_mol": -30.5}, {"hydrogen_bonds_given_to_the_outer_waters": 0, "hydrogen_bonds_taken_from_them": 4, "ωB97M-V_charge_on_them_e": -0.26, "ωB97M-V_chemical_potential_less_that_with_no_outer_waters_kJ_per_mol": -31.9}]}, {"species": "[IrCl₄(H₂O)₂]⁻", "spin": "singlet", "spins_tried": ["singlet"], "coordination_number": 6, "shape": "octahedral", "opposite_each_other": ["Cl and Cl", "Cl and H₂O", "Cl and H₂O"], "bonds_to_the_centre": [{"donor": "Cl", "B3LYP-D4_lengths_Å": [2.352, 2.352, 2.393, 2.394], "ωB97M-V_bond_orders": [0.57, 0.57, 0.47, 0.46]}, {"donor": "H₂O", "B3LYP-D4_lengths_Å": [2.136, 2.137], "ωB97M-V_bond_orders": [0.29, 0.29]}], "ωB97M-V_charges_e": {"Ir": 1.0, "Cl, on average": -0.59, "H₂O, on average": 0.18}, "most_positive_proton": {"on": "O", "ωB97M-V_charge_e": 0.436, "B3LYP-D4_bond_length_Å": 0.974}, "ωB97M-V_levels_eV": {"highest filled": -8.541, "lowest empty": 0.638}, "ωB97M-V_dipole_D": 10.13, "ωB97M-V_SMD_solvation_energy_kJ_per_mol": -268.0, "CCSD_T1_diagnostic": 0.0166, "B3LYP-D4_zero_point_energy_kJ_per_mol": 146.6, "symmetry_number": 2, "searched": {"relaxations by the learned potential": 528, "constitutions ranked by DFT": 14, "forms that DFT began to relax": 19}, "B3LYP-D4_harmonic_wavenumbers_cm⁻¹": "94 120 128 128 137 151 163 173 184 189 216 286 295 316 318 392 403 647 658 731 738 1587 1590 3680 3682 3750 3756", "B3LYP-D4_atoms_Å": "Ir 0.000 0.000 0.000; Cl -1.596 0.464 1.664; Cl -0.369 2.110 -1.069; Cl 0.648 -2.058 1.036; Cl -1.520 -1.101 -1.417; O 1.457 1.005 1.199; O 1.544 -0.382 -1.425; H 1.468 1.946 0.944; H 1.194 1.001 2.137; H 1.189 -0.431 -2.331; H 1.921 -1.264 -1.249", "its_clusters_with_outer_waters": [{"hydrogen_bonds_given_to_the_outer_waters": 4, "hydrogen_bonds_taken_from_them": 8, "ωB97M-V_charge_on_them_e": -0.02, "B3LYP-D4_bonds_to_the_centre_Å": {"Cl": [2.37, 2.384, 2.401, 2.404], "H₂O": [2.104, 2.111]}, "ωB97M-V_chemical_potential_less_that_with_no_outer_waters_kJ_per_mol": -25.9}], "the_first_cluster's_B3LYP-D4_atoms_Å": "Ir 0.000 0.000 0.000; Cl -2.161 -0.176 0.992; Cl -0.679 1.858 -1.364; Cl 0.756 -1.814 1.379; Cl -0.613 -1.534 -1.699; O 0.678 1.307 1.513; O 1.920 0.222 -0.832; H 0.726 2.258 1.231; H 0.102 1.291 2.323; H 1.939 0.356 -1.828; H 2.539 -0.553 -0.642; O -1.770 3.804 3.182; H -0.986 4.347 3.010; H -2.135 3.588 2.287; O -0.368 0.137 -4.368; H -0.878 0.955 -4.259; H -0.563 -0.376 -3.552; O -0.989 1.231 3.641; H -1.648 0.730 3.125; H -1.282 2.178 3.590; O 3.472 -1.815 -0.257; H 4.229 -1.484 0.296; H 2.834 -2.184 0.383; O 0.865 3.834 0.576; H 0.267 3.670 -0.178; H 0.453 4.541 1.098; O 3.314 2.556 -0.119; H 2.833 1.735 -0.365; H 2.601 3.163 0.158; O -2.844 2.938 0.810; H -2.228 3.027 0.059; H -2.820 1.971 0.969; O 4.770 1.620 2.030; H 4.223 1.993 1.298; H 4.167 1.550 2.808; O 2.165 0.620 -3.432; H 1.279 0.522 -3.862; H 2.414 1.547 -3.568; O 5.503 -0.867 1.276; H 5.259 0.060 1.552; H 6.337 -0.777 0.791; O 1.170 -0.442 4.283; H 0.393 0.153 4.241; H 1.150 -0.893 3.414; O 3.198 1.410 4.289; H 2.746 2.248 4.469; H 2.475 0.732 4.268"}], "run_times": ["a search by a learned potential (OrbMol-v2, with a cheap continuum), with single points by B3LYP-D4 in C-PCM water in PySCF, 3 runs (3 to 16 atoms): 18 to 120 s each on 8 vCPUs (AMD EPYC).", "relaxation of the likeliest forms by B3LYP-D4 in C-PCM water, in PySCF, 5 runs (11 to 16 atoms): 96 to 554 s each on 8 vCPUs (AMD EPYC, Intel Xeon).", "a search by a learned potential (OrbMol-v2, with a cheap continuum), with single points and forces by B3LYP-D4 in C-PCM water in PySCF, 2 runs (14 to 16 atoms): 227 to 230 s each on 8 vCPUs (AMD EPYC, Intel Xeon).", "relaxation of the likeliest forms by B3LYP-D4 in C-PCM water, in PySCF (3 atoms): 17 s on 4 vCPUs (AMD EPYC).", "vibrations by B3LYP-D4 in C-PCM water, in PySCF (3 atoms): 5 s on 4 vCPUs (AMD EPYC).", "def2-TZVPD single points in PySCF, in four functionals in SMD water, and in ωB97M-V also in C-PCM and a vacuum, 10 runs (1 to 13 atoms): 9 to 338 s each on 4 vCPUs (AMD EPYC).", "vibrations by B3LYP-D4 in C-PCM water, in PySCF, 2 runs (11 to 13 atoms): 142 to 192 s each on 16 vCPUs (AMD EPYC, Intel Xeon).", "a search of outer waters by a learned potential (OrbMol-v2, with a cheap continuum), 5 runs (37 to 49 atoms): 419 to 945 s each on 32 vCPUs (AMD EPYC, Intel Xeon).", "relaxation with outer waters by B3LYP-D4 in C-PCM water, in PySCF, 6 runs (37 to 49 atoms): 310 to 1,005 s each on 16 vCPUs (AMD EPYC, Intel Xeon).", "vibrations with outer waters by B3LYP-D4 in C-PCM water, in PySCF, 7 runs (37 to 49 atoms): 642 to 2,083 s each on 32 vCPUs (AMD EPYC, Intel Xeon).", "def2-TZVPD single points in PySCF, in three functionals in SMD water, 2 runs (47 to 49 atoms): 1,322 to 1,452 s each on 16 vCPUs (AMD EPYC).", "single point by B3LYP-D4 in C-PCM water, in PySCF (1 atoms): 11 s on 4 vCPUs (AMD EPYC).", "def2-TZVPD single points in PySCF, in three functionals in SMD water, 3 runs (37 atoms): 535 to 639 s each on 8 vCPUs (AMD EPYC, Intel Xeon).", "a search by a learned potential (OrbMol-v2, with a cheap continuum and a closed-shell stand-in for the centre), with single points and forces by B3LYP-D4 in C-PCM water in PySCF (11 atoms): 262 s on 8 vCPUs (AMD EPYC).", "a search of outer waters by a learned potential (OrbMol-v2, with a cheap continuum), with a closed-shell stand-in for the centre (47 atoms): 1,185 s on 32 vCPUs (AMD EPYC)."]}